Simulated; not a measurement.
{"defect": "a dangling bond on O, backed by one Si", "passivant": "OH", "place": "5.4 Å into the amorphous SiO₂ from interface 1, strained Si₀.₇₅Ge₀.₂₅(001) under SiO₂", "stack": "SiO₂ on strained Si₀.₇₅Ge₀.₂₅(001)", "series": ["one dangling bond's passivants (at H115, a dangling bond on O, backed by one Si) in a stack of SiO₂ on strained Si₀.₇₅Ge₀.₂₅(001), by the passivant", "OH on the dangling bonds in a stack of SiO₂ on strained Si₀.₇₅Ge₀.₂₅(001)"], "model": "The clean cell has 208 atoms and is 10.9 × 10.9 Å in the plane. It repeats 18 Å of Si₀.₇₅Ge₀.₂₅ and 12 Å of amorphous SiO₂, with no vacuum. In the plane the Si₀.₇₅Ge₀.₂₅ has r²SCAN's lattice constant of Si (a = 5.444 Å). The alloy is ordered, but its atoms that bond to the film's anions are all Si, and so are those that bear H. Its band edges are those of a 16-atom cell of another order, which in r²SCAN lay within 0.06 eV (about 10% of the gap) of the mean of six random 64-atom ones. The film is one small, fully bonded network of about 2.2 g/cm³, which stands in for the glass. The channel's atoms with one, two and three bonds to O number 2, 5 and 2 at interface 1, and 2, 5 and 0 at interface 2. The cell has the bonds of a model of SiO₂ on Si(001). That is one of 48 networks that were annealed by switching bonds under a model of springs, with six H atoms on chosen sorts of site. The learned potential PET-MAD relaxed the lowest, and r²SCAN chose among eight for a low energy, a clean gap, a small field in the channel and a usual density. The cell was aged until 47 anneals and pushes with PET-MAD proposed nothing that r²SCAN put 0.01 eV lower. r²SCAN then relaxed its atoms and its period. A real interface has many local structures, and this is only one. The disorder of so small a cell leaves a built-in field of about 0.5 V/nm in the film, in HSE06, which shifts its levels with depth. The alloy's order has two planes of pure Si and two of half Ge in turn, which a trend with depth will follow. The three planes beside interface 2 have no Ge.", "method": "Plane-wave PAW DFT in our DFT code, with waves that fade out about a cutoff of 510 eV and end at 561, the one k-point (¼, ¼, ¼) and 0.01 eV of Gaussian smearing. The meta-GGA r²SCAN and the screened hybrid HSE06 each relaxed all the atoms, at a fixed lattice. The learned potential PET-MAD, which knows no charge, relaxed 11 starts of the bare defect and 48 with the passivant, and proposed their forms. Rough neutral single points, and then the relaxed states' orbitals, suggested which charges could be stable with the Fermi level between about -1.6 and 2.5 eV on HSE06's scale below. No charge past ±4 was tried, nor past ±2 in a cell that differs from the clean one only by an O atom or an added H. r²SCAN relaxed the likeliest forms, and any that were built by rule, with the charge +1, 0 or −1 when bare and 0 with the passivant. In each charge that the passivated one held, it also relaxed any new form among the lowest two that another learned potential found from those forms and 32 or more distortions. For the passivated defect that search had two rounds, whose starts and forms are counted together, repeats included. The second had more and other distortions, and handed up to twice as many forms to r²SCAN. HSE06 relaxed the lowest of them, and further starts. Each charge's lowest state was then solved again with a free spin and a search for lower electronic states. A charge counts only if it stays at the defect, and its periodic images are removed by this study's own solution of Komsa and Pasquarello's model for layered dielectrics. The single points are only of the charges that HSE06 holds. So small a cell can't show a shallow level. A layer's band edges are calculated apart, in the same functional on a k-mesh, and lined up by the potential at its inner atoms. They are the bulk material's, and lack a thin layer's confinement, though a monolayer's are those of the lone sheet. A crystal's have r²SCAN's shift from spin–orbit coupling, which nothing else has, and a glass's lie in the tails of its bands. No energy has vibrations or temperature.", "known_errors": "Against 10 measured activation energies of H₂'s reaction with dangling bonds and of the H's loss, with zero-point terms, HSE06 was 0.35 eV off on average (16% of their size). That missed our marks, but beat predicting no change between like cases. The others' mean misses were: HISS 0.36 eV (17%), r²SCAN 0.39 eV (18%). At the Si and Ge of a channel, its barriers counted from H₂ in the gas were on average 0.33 eV too low (21%), and its energies to free an H atom 0.48 eV too high (18%). Some of the measured barriers count from H₂ dissolved in the oxide, which could move that first error by 0.1 eV (6%) either way. Those are all in Si, SiGe, SiC or SiO₂, and no other material's, passivant's or step's energy was checked. r²SCAN's anharmonic X–H stretches were on average 2.6% from 12 measured ones, some of them on free surfaces. That failed our check, as it did no better between like cases than predicting no change. Against 10 measured levels of dangling bonds at Si and SiC under SiO₂, HSE06 was 0.58 eV off on average (28% of the gap). That failed our check, as it did no better between like cases than predicting no change. On Si its +1/0 levels were on average 0.31 eV too low (28%), and its 0/−1 levels 0.13 eV too high (12%). On SiC those of a C adatom over a second-layer C, which may not be the measured centre, were 2.01 eV too high (62%). Against 46 measured levels of main-group defects in bulk crystals, placed in the middle of such stacks' channels, HSE06 gave a value for 43, and was 0.13 eV off on average (7% of the gap). That missed our marks, but beat predicting no change between like cases. Against 24 measured levels of transition metals placed likewise, HSE06 was 0.18 eV off on average (13% of the gap). That passed our check. Against 9 measured levels in insulators, which are less surely assigned, HSE06 gave a value for 7, and was 0.54 eV off on average (8% of the insulator's calculated gap), mostly too low. That missed our marks, but beat predicting no change between like cases. Against 36 measured valence offsets at insulators, HSE06 was 0.73 eV off on average (36% of their size), mostly too low. That missed our marks, but beat predicting no change between like cases. HSE06's isotropic hyperfine couplings were a median of 22% from 9 measured ones. That missed our marks, but beat predicting no change between like cases. A 4×4 k-mesh moved r²SCAN's formation energies of seven defects by up to 0.03 eV (about 1%) in a stack on Si that is 12 Å wide, and a Si vacancy's by 0.18 eV (about 5%) in one of 11 Å. The search for forms had one round unless the method says two, and it can miss a lower one, above all in a glass. After one round, a harder search put some charge over 0.1 eV lower in r²SCAN in 18 of 70 random defects, by 0.55 eV on average (19% of those formation energies) and up to 1.3. After two, a third round did so in 8 of 50 others, by 0.47 eV on average (23% of those formation energies) and up to 1.0. A state with fewer than two unpaired electrons had our DFT code's light search for lower electronic states, and its standard one lowered none of 180 such states. In 139 defects, VASP's r²SCAN levels on the same structures differed by 0.02 eV on average (0.8% of the first layer's HSE06 gap). In 73 cases drawn at random, a wider search from another seed found a passivated form over 0.1 eV lower in r²SCAN for 21, by up to 3.44 eV (74% of its binding energy). In 69 cases, VASP's r²SCAN binding energy on the same structures differed by 0.03 eV on average (0.5%).", "notes": ["The stack was built round an H atom at this site, so a larger passivant may have less room than one that was there as the insulator grew.", "In each charge the search preferred forms in which the passivant stays as a cap on that atom. One with other bonds can be lower.", "Bare: In HSE06 charge 0 has a partly filled orbital.", "Bare: The defect may have further levels in its own layer's wider gap, since a charge whose orbital lies in the bands of Si₀.₇₅Ge₀.₂₅ can't be kept on it here.", "Bare: At a level outside the gap of Si₀.₇₅Ge₀.₂₅, one of the two charges would in time give its carrier to those bands. It stays at the defect here, since this thin cell's gap is wider or its own atoms hold it.", "With the passivant: No other charge was run, as no form had an orbital at the defect that could take one in that range. This cell can't show a shallow level.", "With the passivant: The defect may have further levels in its own layer's wider gap, since a charge whose orbital lies in the bands of Si₀.₇₅Ge₀.₂₅ can't be kept on it here.", "Bare: In a separate study, in a cell of twice the area, charge 0 didn't stay at the defect or gave no result, so it may be bound only by the small cell."], "conventions": "Edges, levels and orbitals count from each functional's own valence edge of Si₀.₇₅Ge₀.₂₅, where that layer comes nearest to the bare defect. A built-in field makes that edge vary with depth, which moves any energy that changes the charge. A binding energy is what it takes to remove the passivant, and a reaction energy is negative where passivation gives energy off. An energy at an edge or at mid-gap has the Fermi level there in Si₀.₇₅Ge₀.₂₅, and each defect in its lowest held charge. Atoms keep their numbers in the clean stack, added ones follow those, and z runs across the layers. Each near atom is at its periodic image nearest the defect, so a bond may cross the cell's edge. An IAO charge is an atom's charge in our DFT code's intrinsic atomic orbitals.", "band_edges_eV": {"HSE06": {"Si₀.₇₅Ge₀.₂₅": {"valence": 0.0, "conduction": 0.91}, "amorphous SiO₂": {"valence": -4.06, "conduction": 3.41}}, "HISS": {"Si₀.₇₅Ge₀.₂₅": {"valence": 0.0, "conduction": 1.17}, "amorphous SiO₂": {"valence": -4.58, "conduction": 3.96}}, "TASK": {"Si₀.₇₅Ge₀.₂₅": {"valence": 0.0, "conduction": 0.84}, "amorphous SiO₂": {"valence": -3.86, "conduction": 4.63}}, "r²SCAN": {"Si₀.₇₅Ge₀.₂₅": {"valence": 0.0, "conduction": 0.57}, "amorphous SiO₂": {"valence": -3.45, "conduction": 2.91}}, "G₀W₀ from HSE06, in the bulk crystal, on HSE06's scale, with no like correction to the defect's levels": {"known_error": "G₀W₀'s edges aren't shown to be better than the hybrids'. It has no vertex terms or vibrations, its gap of Si is 1.41 eV, or 26% over the 1.12 measured at room temperature, and a start from r²SCAN made seven crystals' gaps 6 to 15% narrower.", "Si₀.₇₅Ge₀.₂₅": {"valence": -0.55, "conduction": 0.63}}}, "binding_energy_eV": {"against a free OH radical": {"with both in charge 0": {"HSE06": 2.16}, "at the valence edge": {"HSE06": 1.75, "HISS": 1.88, "r²SCAN": 1.49}, "at mid-gap": {"HSE06": 1.3, "HISS": 1.29, "r²SCAN": 1.2}, "at the conduction edge": {"HSE06": 0.84, "HISS": 0.7, "r²SCAN": 0.92}}}, "reaction_energy_at_mid-gap_eV": {"exchanging atoms with O₂ molecules and H₂ molecules": {"HSE06": -0.91, "HISS": -1.06, "r²SCAN": -0.75}, "from H₂O, giving off 1/2 H₂": {"HSE06": 1.71, "HISS": 1.7, "r²SCAN": 1.73}}, "effect on the gap of Si₀.₇₅Ge₀.₂₅": {"bare, it has the charge −1 across the gap, as a fixed charge or an ionised acceptor; with the passivant, it is neutral across the gap": ["HSE06", "HISS", "r²SCAN"]}, "lowest_held_charges_as_the_Fermi_level_rises_through_that_gap": {"bare": {"HSE06": ["−1"], "HISS": ["−1"], "TASK": ["−1"], "r²SCAN": ["−1"]}, "passivated": {"HSE06": ["0"], "HISS": ["0"], "r²SCAN": ["0"]}}, "charge_transition_levels_eV": {"bare": {"0/−1": {"HSE06": -0.41}}, "passivated": "No deep level was found."}, "agreement_of_the_functionals": {"spread_of_the_binding_energy_at_mid-gap": "0.10 eV, or 8% of HSE06's binding energy", "all_give_the_reaction_with_the_elements_one_sign": true, "all_give_one_effect_on_the_gap": true}, "bare_at_mid-gap_in_HSE06": [{"charge": "−1", "net_spin_moment_mu_B": 0, "atoms": [{"atom": "O114", "bonds_angstrom": {"Si124": 1.532}, "iao_charge": -1.06, "iao_charge_in_the_clean_stack": -0.86}], "largest_move_of_a_host_atom_angstrom": {"within 5 Å": 0.26, "beyond": 0.18}, "localised_orbitals": [{"eV": -1.96, "spin": "both", "filling": 1.0, "share_on_the_near_atoms": 0.74, "largest_shares": {"O114": 0.54}}, {"eV": -0.4, "spin": "both", "filling": 1.0, "share_on_the_near_atoms": 0.99, "largest_shares": {"O114": 0.84}}, {"eV": -0.38, "spin": "both", "filling": 1.0, "share_on_the_near_atoms": 0.99, "largest_shares": {"O114": 0.83}}], "included_correction_for_periodic_images_eV": 0.17}], "passivated_in_HSE06": [{"charge": "0", "net_spin_moment_mu_B": 0, "atoms": [{"atom": "O209", "bonds_angstrom": {"H210": 0.966, "O114": 1.435}, "bond_angles_degrees": [98.3], "iao_charge": -0.41}, {"atom": "H210", "bonds_angstrom": {"O209": 0.966}, "iao_charge": 0.42}, {"atom": "O114", "bonds_angstrom": {"O209": 1.435, "Si124": 1.644}, "bond_angles_degrees": [109.5], "iao_charge": -0.51, "iao_charge_in_the_clean_stack": -0.86}], "new_bonds_angstrom": {"O114–O209": 1.43, "O209–H210": 0.97}, "largest_move_of_a_host_atom_angstrom": {"within 5 Å": 0.28, "beyond": 0.07}, "localised_orbitals": [{"eV": -2.55, "spin": "both", "filling": 1.0, "share_on_the_near_atoms": 0.97, "largest_shares": {"O209": 0.43, "O114": 0.42}}], "included_correction_for_periodic_images_eV": 0.0, "near_atoms_angstrom": {"O209": [0.12, -0.47, -0.22], "H210": [-0.17, -0.46, 0.7], "O114": [0.06, 0.94, -0.48], "Si124": [0.37, 1.22, -2.07], "O162": [-0.59, 0.5, 2.5], "O177": [-0.72, 0.44, -2.96], "O148": [1.39, 2.17, 1.81], "O157": [1.84, 0.76, -2.52], "Si142": [0.66, 1.42, 3.01], "O150": [-2.92, -0.7, 1.89], "O166": [0.2, 2.83, -2.21], "H113": [1.45, -2.44, 2.27], "Si136": [-2.09, 0.09, 3.02], "O192": [-0.7, -2.28, -2.92], "O168": [2.09, 3.11, -0.49], "O149": [-3.55, -1.21, -0.56], "Si138": [-1.37, -0.92, -3.5], "O145": [-0.6, -3.88, -0.86], "Si119": [2.55, 2.98, 1.04], "Si126": [0.95, 3.93, -1.27], "O147": [-0.05, 4.55, -0.18]}}], "hydrogen's_vibrations_in_r²SCAN": {"charge": "0", "stretches_with_only_that_bond's_atoms_moving_per_cm": [{"bond": "O209–H210", "length_angstrom": 0.97, "with_H": {"harmonic": 3681, "anharmonic_fundamental": 3495}, "with_D": {"harmonic": 2680, "anharmonic_fundamental": 2581}}]}, "run_times": ["r²SCAN relaxation in our DFT code, 6 runs (207 to 208 atoms): 37 to 159 s each on 16 vCPUs (AMD EPYC).", "search of the defect's forms with the learned potential PET-MAD, 3 runs (207 to 209 atoms): 107 to 384 s each on 16 vCPUs (AMD EPYC, Intel Xeon).", "r²SCAN single point with a search for lower states in our DFT code, 2 runs (207 to 208 atoms): 97 to 105 s each on 16 vCPUs (AMD EPYC).", "r²SCAN rough single points on the proposed forms in our DFT code, 5 runs (207 to 209 atoms): 56 to 86 s each on 16 vCPUs (AMD EPYC, AMD EPYC 9755, Intel Xeon 6975P-C).", "HSE06 relaxation in our DFT code, 2 runs (207 to 208 atoms): 203 to 221 s each on 16 vCPUs (AMD EPYC).", "HSE06 single point with a search for lower states in our DFT code, 2 runs (208 to 209 atoms): 31 to 34 s each on one H100.", "HSE06 relaxation in our DFT code, 3 runs (207 atoms): 28 to 96 s each on one H200.", "HSE06 single point with a search for lower states in our DFT code, 2 runs (207 atoms): 35 to 77 s each on one H200.", "HISS single point with a search for lower states in our DFT code, 3 runs (207 to 208 atoms): 58 to 237 s each on one H200.", "TASK single point with a search for lower states in our DFT code, 3 runs (207 to 208 atoms): 85 to 156 s each on 16 vCPUs (AMD EPYC).", "r²SCAN relaxation in our DFT code, 8 runs (209 atoms): 11 to 27 s each on one H100.", "relaxations with a learned potential, and not DFT, 2 runs (209 atoms): 7 to 11 s each on one shared H100.", "r²SCAN single point with a search for lower states in our DFT code (209 atoms): 10 s on one H100.", "HSE06 relaxation in our DFT code (209 atoms): 19 s on one H100.", "HISS single point with a search for lower states in our DFT code (209 atoms): 44 s on one H100.", "r²SCAN displacements of hydrogen in our DFT code (209 atoms): 276 s on 16 vCPUs (Intel Xeon 6975P-C)."]}